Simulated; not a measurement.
{"formula": "Ca2Cu3AuSn4", "space_group": "P-4m2", "property": "Mössbauer parameters", "of": {"nucleus": "119Sn"}, "method": {"name": "r²SCAN", "program": "dft", "known_error": "In our tests its isomer shifts missed 27 measured ones by 0.12 mm/s on average, and its splittings were typically a quarter off, and too large for tin(II)."}, "notes": ["The parameters are for atoms at rest. Velocities are for the γ ray of 23.87 keV. The splitting has the sign of eQVzz, for the excited level's tabulated quadrupole moment Q of −132 mb (Stone, IAEA, INDC(NDS)-0833, 2021). A site's number counts its element's sites in the structure's order.", "The isomer shift is against CaSnO₃ or SnO₂, from the density at the nucleus by a straight line that is fitted to the measured shifts of 27 sites. How well it ranks similar crystals hasn't been tested.", "Spin–orbit coupling is left out, which can move the gradients at and beside Au and Sn. In our tests it moved some heavy elements' by next to nothing, and Bi's in Bi₂Se₃ by over half.", "The remaining notes are on the crystal's structure and ground state.", "r²SCAN puts grey tin, the reference for Sn, about 0.1 eV per atom too far below white tin, the metal (against the real difference in Mehl et al., arXiv:2010.07168). So a metal's formation energy can be about 0.1 eV too high for each Sn atom, as our fit to measured intermetallics also finds, with a wide scatter. That changes its energy above the hull only where elemental Sn is a competing phase."], "structure": {"cell": {"a": 4.475, "c": 10.877}, "sites": [["Ca", "2g", 0, 0.5, 0.2394], ["Cu", "1a", 0, 0, 0], ["Cu", "2g", 0, 0.5, 0.6318], ["Au", "1b", 0.5, 0.5, 0], ["Sn", "1c", 0.5, 0.5, 0.5], ["Sn", "1d", 0, 0, 0.5], ["Sn", "2g", 0, 0.5, 0.8628]], "relaxed_in": "r²SCAN", "starting_structure": "a calculated one from the Alexandria database"}, "values": {"sites": {"Sn1": {"isomer_shift_mm_per_s": 2.03, "quadrupole_splitting_mm_per_s": 1.02, "Vzz_1e21_V_per_m2": -12.3, "asymmetry": 0, "Vzz_axis": "along c"}, "Sn2": {"isomer_shift_mm_per_s": 2.03, "quadrupole_splitting_mm_per_s": 1.05, "Vzz_1e21_V_per_m2": -12.7, "asymmetry": 0, "Vzz_axis": "along c"}, "Sn3": {"isomer_shift_mm_per_s": 1.79, "quadrupole_splitting_mm_per_s": -0.21, "Vzz_1e21_V_per_m2": 2.35, "asymmetry": 0.56, "Vzz_axis": "at right angles to c"}}, "mean_isomer_shift_mm_per_s": 1.91}, "ground_state": {"method": "r²SCAN", "program": "dft", "energy_above_hull_meV_per_atom": 59, "magnetic_order": "none"}, "notes_on_the_results": {"notes": ["At Sn3, a coarser mesh of k-points changes the quadrupole splitting by 0.03 mm/s.", "By Löwdin's projections, Sn1's valence shell holds 1.52 s and 3.01 p electrons, of which the p orbital along the axis of Vzz holds 1.19 electrons, and the two across it 0.91 each on average; Sn2's valence shell holds 1.52 s and 3.01 p electrons, of which the p orbital along the axis of Vzz holds 1.19 electrons, and the two across it 0.91 each on average; Sn3's valence shell holds 1.51 s and 3.33 p electrons, of which the p orbital along the axis of Vzz holds 1.10 electrons, and the two across it 1.12 each on average. These counts move charge from anions to cations, so they compare only between sites with like neighbours, and to about 0.03 electron. In our tests such counts followed large changes of a gradient, but not always those of about 10%. In a few test crystals an s electron was worth about +3.6 mm/s of shift, and a p electron −0.4."]}, "run_times": {"this_property": ["r²SCAN single point with electric field gradients (10 atoms, 1,960 k-points): 31 s on 16 vCPUs (AMD EPYC).", "r²SCAN single point with electric field gradients (10 atoms, 784 k-points): 63 s on 4 vCPUs (AMD EPYC).", "r²SCAN single point (10 atoms, 384 k-points): 38 s on 4 vCPUs (AMD EPYC).", "Together these used 15 vCPU-minutes."]}}